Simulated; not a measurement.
{"formula": "La4SiAsTe2", "space_group": "P2/m", "property": "electric field gradients and quadrupole couplings", "method": {"name": "r²SCAN+rVV10", "program": "dft", "known_error": "In our tests on 74 crystals, 83 quadrupole couplings of various elements lay typically 10% from the measured ones, and within 25% four times in five, though small ones can be far off."}, "notes": ["The gradients are for atoms at rest. Vzz is the tensor's principal value of largest size. A coupling is the size of eQVzz/h, for the isotope's tabulated quadrupole moment Q (Stone, IAEA, INDC(NDS)-0833, 2021). A site's number counts its element's sites in the structure's order.", "Spin–orbit coupling is left out, which can move the gradients at and beside Te. In our tests it moved some heavy elements' by next to nothing, and Bi's in Bi₂Se₃ by over half."], "caution": "Some of these results are doubtful; see the notes after them.", "structure": {"cell": {"a": 7.707, "b": 4.451, "c": 7.875, "beta": 108.97}, "sites": [["La", "2m", 0.2562, 0, 0.7763], ["La", "2n", 0.239, 0.5, 0.2243], ["Si", "1a", 0, 0, 0], ["As", "1e", 0.5, 0.5, 0], ["Te", "1f", 0, 0.5, 0.5], ["Te", "1g", 0.5, 0, 0.5]], "relaxed_in": "r²SCAN+rVV10", "starting_structure": "a calculated one from the Alexandria database"}, "values": {"sites": {"La1": {"Vzz_1e21_V_per_m2": -2.23, "asymmetry": 0.12, "isotope": "139La", "quadrupole_coupling_size_MHz": 11.1, "highest_NQR_line_MHz": 2.38}, "La2": {"Vzz_1e21_V_per_m2": 1.91, "asymmetry": 0.28, "isotope": "139La", "quadrupole_coupling_size_MHz": 9.52, "highest_NQR_line_MHz": 2.02}, "Si": {"Vzz_1e21_V_per_m2": 0.41, "asymmetry": 0.07}, "As": {"Vzz_1e21_V_per_m2": 1.24, "asymmetry": 0.68, "Vzz_axis": "at 56° to its shortest bond (to La)", "isotope": "75As", "quadrupole_coupling_size_MHz": 9.32, "highest_NQR_line_MHz": 5.01}, "Te1": {"Vzz_1e21_V_per_m2": -1.69, "asymmetry": 0.38}, "Te2": {"Vzz_1e21_V_per_m2": 1.42, "asymmetry": 0.52}}}, "ground_state": {"method": "r²SCAN+rVV10", "program": "dft", "energy_above_hull_meV_per_atom": 0, "magnetic_order": "none"}, "notes_on_the_results": {"notes": ["By Löwdin's projections, As's p orbital along the axis of Vzz holds 1.34 electrons, and the two across it 1.32 each on average. These counts move charge from anions to cations, so they compare only between sites with like neighbours, and to about 0.03 electron. In our tests an imbalance of under 0.2 electron followed the gradient poorly.", "At La1, La2, Si, Te1 and Te2, a coarser mesh of k-points may change the gradient by up to a quarter, or by 0.04 × 10²¹ V/m² where it is small."]}, "run_times": {"this_property": ["r²SCAN+rVV10 single point with electric field gradients, 2 runs (8 atoms): 20 s (686 k-points) and 48 s (1,458 k-points) on 16 vCPUs (AMD EPYC).", "r²SCAN+rVV10 single point (8 atoms, 336 k-points): 20 s on 16 vCPUs (AMD EPYC).", "Together these used 23 vCPU-minutes."]}}